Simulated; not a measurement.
{"formula": "CaLa2Ir9", "space_group": "R-3m", "property": "Mössbauer parameters", "of": {"nucleus": "193Ir"}, "method": {"name": "r²SCAN", "program": "dft", "known_error": "These runs use's own PAW data, which differ from the ground state's."}, "notes": ["Spin–orbit coupling is left out, which can move the gradients at and beside Ir. In our tests it moved some heavy elements' by next to nothing, and Bi's in Bi₂Se₃ by over half."], "structure": {"cell": {"a": 5.355, "c": 26.535}, "sites": [["Ca", "3a", 0, 0, 0], ["La", "6c", 0, 0, 0.1381], ["Ir", "3b", 0, 0, 0.5], ["Ir", "6c", 0, 0, 0.3311], ["Ir", "18h", 0.1639, 0.8361, 0.4127]], "relaxed_in": "r²SCAN", "starting_structure": "a calculated one from the Alexandria database"}, "values": {"sites": {"Ir1": {"isomer_shift_mm_per_s": 1.02, "quadrupole_splitting_mm_per_s": -3.23, "Vzz_1e21_V_per_m2": -21.0, "asymmetry": 0, "Vzz_axis": "along c"}, "Ir2": {"isomer_shift_mm_per_s": 0.48, "quadrupole_splitting_mm_per_s": -2.7, "Vzz_1e21_V_per_m2": -17.5, "asymmetry": 0, "Vzz_axis": "along c"}, "Ir3": {"isomer_shift_mm_per_s": 1.13, "quadrupole_splitting_mm_per_s": -2.77, "Vzz_1e21_V_per_m2": -17.7, "asymmetry": 0.27, "Vzz_axis": "at 35° to its shortest bond (to Ir)"}}, "mean_isomer_shift_mm_per_s": 0.98}, "ground_state": {"method": "r²SCAN", "program": "dft", "energy_above_hull_meV_per_atom": 45, "magnetic_order": "none"}, "notes_on_the_results": {"notes": ["The parameters are for atoms at rest. Velocities are for the γ ray of 73 keV. The splitting has the sign of eQVzz, for the ground level's tabulated quadrupole moment Q of +751 mb (Stone, IAEA, INDC(NDS)-0833, 2021). A site's number counts its element's sites in the structure's order.", "By Löwdin's projections in the DFT code, Ir1's d orbitals hold 7.97 electrons, and dxy + dx²−y² − (dxz + dyz)/2 − dz² is +0.28, with z along the axis of Vzz; Ir2's d orbitals hold 7.95 electrons, and dxy + dx²−y² − (dxz + dyz)/2 − dz² is +0.36, with z along the axis of Vzz; Ir3's d orbitals hold 7.91 electrons, and dxy + dx²−y² − (dxz + dyz)/2 − dz² is +0.25, with z along the axis of Vzz. These counts move charge from anions to cations, so they compare only between sites with like neighbours, and to about 0.03 electron. A positive imbalance makes Vzz more positive, but uneven p orbitals, which aren't counted, often outweigh it.", "The isomer shift is against Ir metal, from the density at the nucleus by a straight line that is fitted to the measured shifts of 7 sites. So few sites make the known error itself unsure, and five of them are complex ions, which we calculated in salts of our own choice."]}, "run_times": {"this_property": ["r²SCAN single point with electric field gradients (12 atoms, 864 k-points): 61 s on 4 vCPUs (Intel Xeon).", "r²SCAN single point with electric field gradients on a coarser k-mesh as a check (12 atoms, 500 k-points): 39 s on 4 vCPUs (Intel Xeon).", "r²SCAN single point (12 atoms, 500 k-points): 35 s on 4 vCPUs (AMD EPYC).", "Together these used 9.0 vCPU-minutes."]}}